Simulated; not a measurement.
{"material": "Hf0.5Zr0.5O2 with La on 6.25% of the cation sites and compensating vacancies on 1.56% of the O sites, as a (001) film at +3% biaxial strain", "series": ["Hf0.5Zr0.5O2 with 2 X on cation sites and 1 anion vacancy, in a cell of 32 formula units, as a (001) film at +3% strain: the element X changes", "Hf0.5Zr0.5O2 with 2 La on cation sites and 1 anion vacancy, in a cell of 32 formula units, as a (001) film: the strain changes", "Fluorite oxides with 2 La on cation sites and 1 anion vacancy, in a cell of 32 formula units, as a (001) film at +3% strain: the host changes"], "method": "Plane-wave PAW DFT in our DFT code, with static nuclei, in a neutral periodic cell of 32 formula units, Hf15Zr15La2O63. Structures were searched with the learned potential PET-MAD, which also proposed the steps, and relaxed on r²SCAN+rVV10's forces at the k-point (¼, ¼, ¼). Values in r²SCAN, PBEsol and LDA are each relaxed again in that functional, on its own lattice, and HSE06's are single points on the r²SCAN+rVV10 structures. Energies, gaps and charges are taken on four k-points that include Γ, after a search for lower electronic states, which also tries spin in the main method, and in the others if the gap is narrow. A gap is between the last filled and the first empty level there, a defect's included. The smooth cutoff is centred at 570 eV, or 510 eV in HSE06. The film is a bulk cell with no surfaces, whose plane is held at this strain from the same composition's stress-free polar phase (positive is tensile). It can stretch and shear out of that plane. The polar phase's long axis is a, its polar and spacer layers alternate along b, and its polar axis is c. Space groups are those of the pure oxides. The starting state was tested for a plateau by relaxing its atoms further, towards 0.001 eV/Å, and then its cell if they moved, and any fall of over 0.5 meV per formula unit was kept. The reversed states and any minimum on a route weren't tested so. The cations are in one fixed quasi-random arrangement. Coordinations are Hoppe's effective ones, with their weighted bond lengths. The dopants' and vacancies' sites aren't searched again in the reversed state, so it can differ in energy. Uniform reversal is a climbing elastic band on which the rows of anions along c are held in step, as is the ions' net shift along a and b. The atoms are otherwise free. A barrier is its top over the starting state. That top wasn't tested for a second unstable direction, so a lower way may lie beside it. The polarisation is half the charge that a reversal moves along c, by Berry phases. Those phases, and the images' and the reversed state's energies, are at (¼, ¼, ¼). The steepest slope is the field along c at which the band's own path would run downhill throughout. Nothing is relaxed in a field, so it only estimates the intrinsic coercive field. Real films switch by nuclei and moving walls, at lower fields. The free path holds no atoms, and its barrier depends on the cell's size. It was searched with PET-MAD, on which its way between the saddles rests. The other methods have only the saddle that is highest in the main one.", "known_errors": ["The checks against measurements give mean differences, for r²SCAN+rVV10 unless another method is named. Our marks were set beforehand. A value's is in brackets, and changes between compositions or stresses have to be within 50% of their size, with 80% going the right way.", "The polarisation by the tetragonal route, against spontaneous ones inferred from Y-doped HfO2 films: 12% off on 3 values (mark 20%). This met our marks.", "That polarisation, against √3 times the remanent one of (111) HfO2 films with Ce, Y or Zr: 2.1 times as large on 5 values (mark 20%); the changes are 46% off; 2 of 2 go the right way. This missed our marks. A remanent value counts only the part of a film that is polar and switches.", "The steepest slope of a uniform reversal's energy against its polarisation, on the route where it's least, against the coercive fields along c of (111) HfO2 films with Ce, Y or Zr: 7.7 times as large on 5 values (mark 50%). This missed our marks. Films switch by nuclei and moving walls.", "Barriers have no measured values. Other dopants weren't checked, nor the effects of vacancies or strain.", "VASP's r²SCAN+rVV10 differs by 4% on 22 barriers (of 74 meV per formula unit on average).", "In undoped crystals, on 24 barriers (of 106 meV per formula unit on average), the differences from the RPA are 5% for r²SCAN+rVV10, 7% for r²SCAN, 5% for PBEsol, 9% for LDA and 12% for HSE06.", "The free path is searched twice, the second time harder, and the lower sound one is kept. ", "Our DFT code warns that the Berry phases' mesh is coarse, but 2×2×4 k-points changed 15 polarisations by 0.3% at most.", "Another quasi-random arrangement of the dopants changed 48 uniform barriers by 11% on average, and 37 meV per formula unit at most."], "doubts": ["Some of these results are doubtful; see the notes after them."], "starting_state": {"r²SCAN+rVV10": {"a_b_c_A": [5.44, 5.218, 5.028], "angles_deg": [89.7, 90.2, 90.0], "volume_per_cation_site_A3": 35.68, "by_element": {"La": {"coordination": 6.5, "bond_A": 2.419, "bader_charge_e": 2.15}, "Hf": {"coordination": 6.3, "bond_A": 2.14, "bader_charge_e": 2.73}, "Zr": {"coordination": 6.2, "bond_A": 2.146, "bader_charge_e": 2.68}, "O": {"coordination": 3.1, "bond_A": 2.15, "bader_charge_e": -1.36}}, "mean_anion_shifts_from_fluorite_A": {"tetragonal_along_a": 0.396, "polar_along_c": 0.228, "antipolar_along_c": 0.254}, "mean_stress_in_the_plane_GPa": 10.0}, "gap_eV": {"r²SCAN+rVV10": 3.85, "HSE06": 4.92}}, "uniform_reversal": {"by the tetragonal structure": {"motion": "The threefold oxygens go back through their fluorite sites, and the same layers end polar.", "no_band_to_a_reversed_state": "In r²SCAN+rVV10 the reversed state relaxed to a structure nearer to the monoclinic phase. It ended 0.13 Å rms from the pure monoclinic phase, with 0 atoms over 0.7 Å from its sites, and 11% of the way to the tetragonal phase."}, "with the layers changing roles": {"motion": "The spacer layers turn polar as the polar ones turn into spacers. Halfway is the Pbcn structure, or the tetragonal one where the antipolar shift vanishes.", "no_band_to_a_reversed_state": "In r²SCAN+rVV10 the reversed state relaxed to a structure nearer to the monoclinic phase. It ended 0.14 Å rms from the pure monoclinic phase, with 0 atoms over 0.7 Å from its sites, and 16% of the way to the tetragonal phase."}, "across the cation planes": {"motion": "The threefold oxygens go on through a plane of cations, by the Pbcm structure. That moves charge the opposite way to the other two routes.", "barrier_meV_per_formula_unit": {"r²SCAN+rVV10": 153.3, "PBEsol": 152.8, "LDA": 136.0, "HSE06": 194.0}, "polarisation_uC_per_cm2": {"r²SCAN+rVV10": 72.1, "PBEsol": 72.0, "LDA": 68.7}, "steepest_slope_as_a_field_there_and_back_MV_per_cm": {"r²SCAN+rVV10": [15.5, 14.9], "PBEsol": [15.4, 15.2], "LDA": [15.2, 14.6]}, "reversed_state's_energy_meV_per_formula_unit": {"r²SCAN+rVV10": 8.9, "PBEsol": 7.9, "LDA": 6.9}, "r²SCAN+rVV10": {"anions'_mean_travel_against_the_cations_A": 0.775, "effective_charge_of_an_anion_over_that_travel_e": -2.11, "images": {"charge_switched_uC_per_cm2": [0.0, 8.9, 20.4, 35.1, 53.7, 74.0, 94.2, 111.9, 125.6, 136.0, 144.2], "energy_meV_per_formula_unit": [0.0, 8.9, 44.5, 91.0, 134.9, 153.2, 134.2, 88.9, 43.9, 16.6, 8.9], "largest_force_left_eV_per_A": 0.03}}, "top": {"r²SCAN+rVV10": {"a_b_c_A": [5.44, 5.218, 4.86], "angles_deg": [90.2, 89.9, 90.0], "volume_per_cation_site_A3": 34.48, "by_element": {"La": {"coordination": 7.0, "bond_A": 2.452, "bader_charge_e": 2.15}, "Hf": {"coordination": 6.4, "bond_A": 2.153, "bader_charge_e": 2.72}, "Zr": {"coordination": 6.4, "bond_A": 2.172, "bader_charge_e": 2.67}, "O": {"coordination": 3.2, "bond_A": 2.161, "bader_charge_e": -1.35}}, "mean_anion_shifts_from_fluorite_A": {"tetragonal_along_a": 0.352, "polar_along_c": 0.605, "antipolar_along_c": 0.605}, "mean_stress_in_the_plane_GPa": 12.8}, "gap_eV": {"r²SCAN+rVV10": 3.54, "HSE06": 4.63}}}}, "lowest_free_path_found": {"search": "PET-MAD relaxed 2 paths, towards 1 reversed state. The one that was kept, by its r²SCAN+rVV10 top, began as the route across the cation planes, taken by single rows of oxygen. It has 10 high summits in PET-MAD, of which r²SCAN+rVV10 refined 1.", "barrier_meV_per_formula_unit": {"r²SCAN+rVV10": 40.7, "PBEsol": 36.6, "LDA": 34.2, "HSE06": 47.1}, "PET-MAD": {"deepest_well_on_the_way_under_both_polar_states_meV_per_formula_unit": 27}, "r²SCAN+rVV10": {"barrier_eV_per_cell": 1.3, "barrier_over_the_lowest_uniform_one": 0.27, "rows_of_oxygen_at_the_top": {"under a fifth of the way": 5, "on their way": 3, "over four fifths of the way": 0}}, "top": {"r²SCAN+rVV10": {"a_b_c_A": [5.44, 5.218, 5.025], "angles_deg": [92.8, 90.3, 90.0], "volume_per_cation_site_A3": 35.61, "by_element": {"La": {"coordination": 6.5, "bond_A": 2.422, "bader_charge_e": 2.15}, "Hf": {"coordination": 6.5, "bond_A": 2.151, "bader_charge_e": 2.73}, "Zr": {"coordination": 6.4, "bond_A": 2.16, "bader_charge_e": 2.68}, "O": {"coordination": 3.2, "bond_A": 2.16, "bader_charge_e": -1.36}}, "mean_anion_shifts_from_fluorite_A": {"tetragonal_along_a": 0.365, "polar_along_c": 0.373, "antipolar_along_c": 0.378}, "mean_stress_in_the_plane_GPa": 12.0}, "gap_eV": {"r²SCAN+rVV10": 3.91, "HSE06": 5.02}}}, "changes": {"from": "Hf0.5Zr0.5O2 with La on 6.25% of the cation sites and compensating vacancies on 1.56% of the O sites, as a (001) film at 0% biaxial strain", "the barrier to uniform reversal across the cation planes, in meV per formula unit": {"r²SCAN+rVV10": 14.1, "PBEsol": 11.8, "LDA": -2.5, "HSE06": 26.8, "methods_agree_on_the_sign": "no among these, but the polar phase isn't kept in r²SCAN"}, "the polarisation that reverses across the cation planes, in μC/cm²": {"r²SCAN+rVV10": 6.5, "PBEsol": 6.1, "LDA": 3.0, "methods_agree_on_the_sign": "yes among these, but the polar phase isn't kept in r²SCAN"}}, "r²SCAN+rVV10_structure_at_the_top_across_the_cation_planes": {"cell_A": [[10.879, 0.0, 0.0], [0.0, 10.436, 0.0], [0.013, -0.038, 9.719]], "fractional_positions": {"La": "0.0041 0.0010 0.9763; 0.2473 0.4956 0.2211", "Hf": "0.0170 0.0072 0.4735; 0.9795 0.2423 0.7166; 0.0188 0.5099 0.4747; 0.9903 0.7362 0.2264; 0.2630 0.2376 0.4918; 0.2662 0.7435 0.4795; 0.4937 0.2440 0.2260; 0.4898 0.2274 0.7183; 0.5145 0.5195 0.9861; 0.5148 0.5151 0.4660; 0.4883 0.7475 0.2294; 0.7338 0.0104 0.7175; 0.7601 0.2403 0.9717; 0.7696 0.2503 0.4752; 0.7628 0.7348 0.9655", "Zr": "0.9813 0.2463 0.2356; 0.0089 0.5136 0.9675; 0.9802 0.7385 0.7253; 0.2399 0.0167 0.2268; 0.2289 0.0002 0.7234; 0.2575 0.2355 0.9626; 0.2333 0.5049 0.7200; 0.2658 0.7408 0.9636; 0.5160 0.0091 0.9735; 0.5177 0.0070 0.4699; 0.4846 0.7440 0.7234; 0.7375 0.0132 0.2282; 0.7376 0.5149 0.2319; 0.7259 0.5044 0.7126; 0.7700 0.7454 0.4788", "O": "0.1360 0.1686 0.1046; 0.1314 0.1529 0.3514; 0.1195 0.1419 0.5980; 0.1241 0.1536 0.8389; 0.0444 0.4253 0.2419; 0.1903 0.4175 0.4793; 0.0544 0.4209 0.7150; 0.1833 0.4164 0.9606; 0.1228 0.6536 0.0966; 0.1244 0.6573 0.3559; 0.1264 0.6436 0.6004; 0.1246 0.6420 0.8461; 0.0641 0.9207 0.2347; 0.1963 0.9254 0.4887; 0.0570 0.9179 0.7212; 0.2107 0.9241 0.9581; 0.3775 0.1066 0.0998; 0.3739 0.1164 0.3479; 0.3797 0.1012 0.5966; 0.3796 0.1097 0.8482; 0.4198 0.3431 0.4180; 0.3115 0.3204 0.7060; 0.4101 0.3501 0.0500; 0.3864 0.6294 0.0967; 0.3876 0.6218 0.3526; 0.3742 0.5987 0.5969; 0.3746 0.5925 0.8499; 0.3166 0.8414 0.2393; 0.4446 0.8307 0.4876; 0.3035 0.8174 0.7216; 0.4476 0.8304 0.9553; 0.6216 0.1524 0.0995; 0.6289 0.1550 0.3501; 0.6255 0.1479 0.5957; 0.6199 0.1468 0.8492; 0.5598 0.4345 0.2341; 0.6887 0.4281 0.4800; 0.5511 0.4094 0.7117; 0.6753 0.4138 0.9748; 0.6267 0.6523 0.0992; 0.6303 0.6550 0.3502; 0.6219 0.6484 0.5979; 0.6200 0.6408 0.8479; 0.5589 0.9296 0.2313; 0.6951 0.9270 0.4763; 0.5580 0.9258 0.7194; 0.6973 0.9217 0.9750; 0.8596 0.1251 0.1069; 0.8802 0.1011 0.3516; 0.8762 0.0971 0.5967; 0.8573 0.1166 0.8409; 0.8044 0.3337 0.2546; 0.9475 0.3231 0.4788; 0.8030 0.3260 0.6999; 0.9306 0.3355 0.9681; 0.8703 0.6017 0.1001; 0.8793 0.6087 0.3514; 0.8746 0.6009 0.5976; 0.8634 0.5883 0.8442; 0.8188 0.8371 0.2305; 0.9438 0.8285 0.4906; 0.8013 0.8257 0.7260; 0.9423 0.7937 0.9550"}}, "notes_on_the_results": {"doubts": ["In r²SCAN, the polar phase relaxed to a structure nearer to the monoclinic phase. It ended 0.14 Å rms from the pure monoclinic phase, with 0 atoms over 0.7 Å from its sites, and 16% of the way to the tetragonal phase."]}, "run_times": ["tighter r²SCAN+rVV10 relaxations of the phases in our DFT code, 5 runs (95 atoms): 69 to 269 s each on 8 vCPUs (AMD EPYC, Intel Xeon).", "one route's r²SCAN+rVV10 relaxations and elastic bands in our DFT code, with starts and steps from PET-MAD, 3 runs (95 atoms): 733 to 1,497 s each on 8 vCPUs (Intel Xeon).", "a search for paths with PET-MAD, and its r²SCAN+rVV10 saddles in our DFT code, 2 runs (95 atoms): 589 to 1,047 s each on 16 vCPUs (AMD EPYC, Intel Xeon).", "r²SCAN+rVV10 single points in our DFT code, with a search for lower electronic states and Bader charges (95 atoms): 5,483 s on 8 vCPUs (Intel Xeon).", "the phases, bands and saddle relaxed again in r²SCAN, in our DFT code, with steps from PET-MAD (95 atoms): 1,231 s on 8 vCPUs (Intel Xeon).", "tighter r²SCAN relaxations of the phases in our DFT code (95 atoms): 292 s on 8 vCPUs (Intel Xeon).", "r²SCAN single points in our DFT code, with a search for lower electronic states (95 atoms): 312 s on 8 vCPUs (AMD EPYC).", "the phases, bands and saddle relaxed again in PBEsol, in our DFT code, with steps from PET-MAD (95 atoms): 1,950 s on 8 vCPUs (Intel Xeon).", "tighter PBEsol relaxations of the phases in our DFT code (95 atoms): 320 s on 8 vCPUs (AMD EPYC).", "PBEsol single points in our DFT code, with a search for lower electronic states (95 atoms): 177 s on 8 vCPUs (Intel Xeon).", "the phases, bands and saddle relaxed again in LDA, in our DFT code, with steps from PET-MAD (95 atoms): 2,004 s on 8 vCPUs (Intel Xeon).", "tighter LDA relaxations of the phases in our DFT code (95 atoms): 167 s on 8 vCPUs (Intel Xeon).", "LDA single points in our DFT code, with a search for lower electronic states (95 atoms): 237 s on 8 vCPUs (Intel Xeon).", "HSE06 single points in our DFT code, with a search for lower electronic states (95 atoms): 2,192 s on 16 vCPUs (Intel Xeon).", "r²SCAN+rVV10 single points in our DFT code, with a search for lower electronic states and Berry phases (95 atoms): 1,657 s on 8 vCPUs (Intel Xeon).", "PBEsol single points in our DFT code, with a search for lower electronic states and Berry phases (95 atoms): 261 s on 8 vCPUs (Intel Xeon).", "LDA single points in our DFT code, with a search for lower electronic states and Berry phases (95 atoms): 199 s on 8 vCPUs (Intel Xeon)."]}